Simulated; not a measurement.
{"step": "HCO* → CO* + H*", "face": "C49-TiSi₂(021)", "about": "Part of a network of reactions for the thermal atomic layer deposition of TiSi2 on itself. The slab was cut from the crystal at rev-vdW-DF2's lattice (a = 3.537, b = 13.585, c = 3.572 Å), and is 8.6 Å thick, with its lowest 56% of atoms held and Si outermost. In rev-vdW-DF2 it had the lowest surface energy, by only 0.1%, of 34 endings of 9 low-index faces that aren't polar, each in its smallest cell, at chemical potentials midway between those of the film's equilibria with its two neighbouring solids. In rev-vdW-DF2's tests of this slab with Cl, CO and an adatom, a finer k-mesh than the energies' moved an energy of adsorption by up to 0.010 eV (0.7%), a wider cell (where the site was the same) by 0.01 eV (0.8%), and more held layers by 0.04 eV (3.3%), where the percentages are of those energies' mean size. By rev-vdW-DF2's static energies this ending would take up more Si even at the film's Si-poor limit, so a lone fragment here binds to a face that would probably be partly covered. The solid TiSi2 of a cycle's reactions is the usual form, against which this one's static energy is -0.015 eV an atom in rev-vdW-DF2. The film is taken to be this form of the crystal, though it may grow in another, or be amorphous.", "method": "Plane-wave PAW DFT in our DFT code. rev-vdW-DF2 made the structures and vibrations, from starts that learned potentials proposed, and r²SCAN+rVV10, optB88-vdW and RPBE are single points on those structures. optB88-vdW is close kin to rev-vdW-DF2, so their agreement shows little, and RPBE has no dispersion, so it binds large fragments too weakly. A star marks what is adsorbed. Each fragment is alone in its cell on a clean face, where a film that grows is crowded and rough. Energies are electronic, with no zero-point energy unless they say so. The slab is Ti30Si60, with its lowest 50 atoms held, in a cell of 1.36 nm² by 25 Å, with a dipole correction. Its k-mesh is 2×2 shifted for structures and 3×3 for energies, which are extrapolated from a Gaussian smearing of 0.2 eV. Each energy had a search for lower electronic states. rev-vdW-DF2's also tested for a magnet, and the other methods have spin only where it found one. Wavenumbers are with the slab held still, so by the reduced mass the stretch of a bond to one of its atoms is too low, by up to about half where that atom is much the lighter. Reactants and products are each at their lowest found, and apart, from runs that aren't among those timed here. Atoms count as bonded within 1.22 times the sum of their covalent radii plus 0.1 Å, and hollows of different stacking aren't told apart.", "search": "The learned potential PET-MAD began 18 scans and 40 guesses with the bonds half made, and refined the lowest, which it also tried at 24 other places. Another learned potential climbed from 32 copies of the lowest tops. DFT tried 2 of the lowest paths, and a lower one may exist. Moves between sites and conformers are taken to be faster than the step. One calculator jumped between all these structures, which is the likely cause of any warning on its trajectory's energy.", "known_errors": ["Against 15 barriers of small molecules on Ru, Rh, Ir and NiAl, derived from measurements (three are those of functionals that match molecular beams, one of them RPBE), the mean absolute error was 0.41 eV (46% of the mean size) in rev-vdW-DF2, 0.50 (55%) in r²SCAN+rVV10, 0.35 (39%) in optB88-vdW and 0.16 (18%) in RPBE. On average rev-vdW-DF2 put the 7 from the gas 0.56 eV (77%) too low, the 5 splittings on the surface 0.29 eV (31%) too low and the 3 recombinations 0.28 eV (22%) too high. In rev-vdW-DF2, 29 differences between them of over 0.2 eV (0.87 on average) were 58% off, and 86% had the right sign. So rev-vdW-DF2 missed our pass mark (0.2 eV and 25%, with differences under 50% off and 85% right in sign). RPBE met it. Trends between faces are barely tested. No measured case had a halogen, a precursor or a large ligand, or was on Mo or a silicide.", "A random 162 steps were searched again on PET-MAD alone, about three times as hard and from another seed. In rev-vdW-DF2 its top was over 0.1 eV lower (about 14% of a typical barrier) in 24, and that much higher in 11. Only 10 of the lower ones were converged saddles that lead to the products, and those were at most 0.5 eV lower.", "As a test of the program alone, VASP made r²SCAN+rVV10 single points on the same structures for 1099 steps of smaller fragments without spin. Its barriers differed from our DFT code's by a mean 0.004 eV (0.6% of their mean size), and by at most 0.03."], "outcome": "The top is a saddle that was converged on DFT's forces, with a negative curvature along its mode. DFT relaxations from its two sides gave the structures before and after it. Those could stop at 0.05 eV/Å, so either may be a shelf and no true minimum.", "top_above_the_reactants_eV": {"rev-vdW-DF2": 0.88, "r²SCAN+rVV10": 0.99, "optB88-vdW": 0.96, "RPBE": 1.12, "range": "0.24 eV, 24% of their mean size (0.11 eV without RPBE)"}, "reaction_energy_eV": {"rev-vdW-DF2": -0.04, "r²SCAN+rVV10": -0.03, "optB88-vdW": -0.03, "RPBE": -0.14, "range": "0.11 eV, of values near zero (0.01 eV without RPBE)", "signs": "too near zero to tell"}, "rates": {"about": "By transition-state theory, at kT/h over the highest in free energy of the top and the two sides, with no tunnelling, diffusion or count of equivalent paths. Where two fragments meet, a constant is per site, and is to be multiplied by both coverages. The adsorbate's atoms vibrate harmonically on a rigid slab, with imaginary modes and those under 50 cm⁻¹ raised to that, which understates the entropy of what is loosely bound.", "°C": [200, 300, 400], "forward": {"rev-vdW-DF2_zero_point_change_to_the_top_eV": -0.17, "rev-vdW-DF2_prefactor_over_the_top_at_300_°C_per_s": "3.6e+12", "log10_rate_constant_per_s": {"rev-vdW-DF2": [4.9, 6.3, 7.3], "r²SCAN+rVV10": [3.8, 5.3, 6.5], "optB88-vdW": [4.1, 5.6, 6.7], "RPBE": [2.4, 4.3, 5.5], "range": [2.5, 2.0, 1.8], "range_without_RPBE": [1.1, 1.0, 0.8]}}, "backward": {"rev-vdW-DF2_zero_point_change_to_the_top_eV": -0.06, "rev-vdW-DF2_prefactor_over_the_top_at_300_°C_per_s": "6.3e+11", "log10_rate_constant_per_s": {"rev-vdW-DF2": [2.6, 4.2, 5.3], "r²SCAN+rVV10": [1.6, 3.3, 4.6], "optB88-vdW": [1.9, 3.6, 4.8], "RPBE": [-0.9, 1.3, 2.9], "range": [3.5, 2.9, 2.4], "range_without_RPBE": [1.0, 0.9, 0.7]}}}, "in_rev-vdW-DF2": {"apart": {"HCO*": "C to 1 Si; O to 1 Ti", "CO*": "C to 1 Ti", "H*": "H to 1 Si"}, "along_the_path": {"before": {"eV_against_the_top_on_the_structures_mesh": -0.55, "parting_C1–H2_Å": 1.11, "bonded": "C to 1 Si and 2 Ti; O to 1 Si and 1 Ti"}, "top": {"eV_against_the_top_on_the_structures_mesh": 0.0, "parting_C1–H2_Å": 1.61, "bonded": "C to 1 Si and 2 Ti; H to 1 Si and 1 Ti; O to 1 Si and 1 Ti"}, "after": {"eV_against_the_top_on_the_structures_mesh": -0.25, "parting_C1–H2_Å": 2.54, "bonded": "C to 1 Si and 2 Ti; H to 1 Si; O to 1 Si and 1 Ti"}}, "at_the_top": {"bonds_to_the_slab_Å": {"C1–Si(s)": [1.89], "C1–Ti(s)": [2.18, 2.18], "H2–Si(s)": [1.78], "H2–Ti(s)": [1.9], "O3–Si(s)": [1.94], "O3–Ti(s)": [2.14]}, "own_bonds_Å": {"C1–O3": 1.39}, "bader_charge_e": -2.06, "bader_charges_e": {"C1": -0.61, "H2": -0.24, "O3": -1.2}, "work_function_eV": {"clean": 4.95, "with_it": 4.89}, "d_band_centre_of_the_bonded_atoms_when_clean_eV": 1.01, "largest_move_of_a_slab_atom_Å": 0.21, "wavenumbers_cm-1": "918i 268 292 362 449 566 911 939 1324", "structure_Å": "C1 0.00 0.00 0.33; H2 -1.60 0.00 0.42; O3 0.24 -1.32 0.69; Ti(s) -1.24 1.17 -1.03; Ti(s) 1.33 -0.96 -1.12; Si(s) 1.24 1.42 0.20; Si(s) -3.03 -0.70 -0.39; Si(s) -0.41 -2.81 -0.36"}}, "run_times": ["a search for a fragment's poses with the learned potential PET-MAD (93 atoms): 193 s on 16 vCPUs (Intel Xeon).", "a search for a step's saddles with the learned potential PET-MAD (93 atoms): 777 s on 16 vCPUs (AMD EPYC).", "rev-vdW-DF2 search for a saddle and its ends in our DFT code, with the learned potential PET-MAD choosing the steps, 2 runs (93 atoms): 323 to 588 s each on 16 vCPUs (Intel Xeon).", "rev-vdW-DF2 relaxation of a slab in our DFT code (90 atoms): 52 s on 16 vCPUs (Intel Xeon).", "rev-vdW-DF2 single point on a slab in our DFT code, with a search for lower electronic states, 3 runs (90 to 93 atoms): 31 to 283 s each on 16 vCPUs (AMD EPYC, Intel Xeon).", "r²SCAN+rVV10 single point on a slab in our DFT code, with a search for lower electronic states, 2 runs (90 to 93 atoms): 119 to 138 s each on 16 vCPUs (AMD EPYC).", "optB88-vdW single point on a slab in our DFT code, with a search for lower electronic states, 2 runs (90 to 93 atoms): 33 to 44 s each on 16 vCPUs (AMD EPYC).", "RPBE single point on a slab in our DFT code, with a search for lower electronic states, 2 runs (90 to 93 atoms): 44 to 45 s each on 16 vCPUs (AMD EPYC).", "searches for saddles and their ends with a learned potential, and not DFT (93 atoms): 13 s on one shared H100.", "rev-vdW-DF2 force constants of an adsorbate by finite differences in our DFT code (93 atoms): 289 s on 16 vCPUs (AMD EPYC)."]}